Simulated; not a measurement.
{"formula": "NSe2", "space_group": "P1", "property": "orbital make-up of the electronic states", "method": {"name": "r²SCAN+rVV10, with Löwdin's projections of the states", "program": "our DFT code", "known_error": "In our tests on 61 crystals, our DFT code and VASP agreed within 0.05 eV on a centre and 1 point on a share nine times in ten, but another choice of orbitals often changes a share by 10 to 60% of itself, and typically moves a centre by 0.1 eV, or by 0.3 for an early metal's d and 0.7 for a metal's p."}, "notes": ["Our DFT code projects the states on free atoms' orbitals, made orthogonal by Löwdin's method, and our own script averages over energy, so counts and shares are approximate.", "A shell's centre is the mean energy of the middle 80% of its filled states, over all its element's atoms, and its marks are the means around their 10% and 90% points. Its count includes its share of the bonds, so a formally empty shell has one too.", "What a shell has below the lowest energy that is counted, as in the 2s bands of N, O and F, is left out, so its count can be short.", "Energies are from the valence-band top, and states are counted down to −12 eV. A shell may have gaps between its marks, so its centre is a mean and needn't be a level. Weight in a distant band can pull a mark far out, and the centre too.", "The shares of the highest filled and the lowest empty state are means over any states that are degenerate with them. Those within 0.3 eV can differ, since a flatter band nearby can outweigh that state.", "The rest of the states lies in shells that aren't named, such as most elements' outer s, or in no orbital, as between the atoms.", "These states are calculated without spin–orbit coupling, which would split Se 4p.", "The remaining notes are on the crystal's structure and ground state.", "The gap in r²SCAN+rVV10 is typically 20 to 30% too narrow, by our tests."], "caution": "The crystal's structure or ground state is in some doubt; see the notes after the results.", "structure": {"cell": {"a": 4.513, "b": 5.789, "c": 7.069, "alpha": 68.32, "beta": 78.97, "gamma": 90.04}, "sites": [["N", "1a", 0, 0, 0], ["N", "1a", 0.2155, 0.1086, 0.9667], ["Se", "1a", 0.3373, 0.0648, 0.4414], ["Se", "1a", 0.5075, 0.734, 0.6882], ["Se", "1a", 0.6919, 0.4179, 0.2838], ["Se", "1a", 0.8654, 0.5264, 0.5298]], "relaxed_in": "r²SCAN+rVV10", "starting_structure": "a calculated one from the Open Quantum Materials Database"}, "values": {"filled_shells": {"N 2p": {"electrons_per_atom": 3.0, "centre_eV": -6.63, "lower_mark_eV": -8.4, "upper_mark_eV": -5.4}, "Se 4p": {"electrons_per_atom": 3.9, "centre_eV": -2.98, "lower_mark_eV": -5.6, "upper_mark_eV": -0.9}}, "shares_within_0.3_eV_of_the_valence_band_top_percent": {"Se 4p": 97, "N 2p": 1, "the rest": 2}, "shares_within_0.3_eV_of_the_conduction_band_bottom_percent": {"Se 4p": 85, "N 2p": 1, "the rest": 13}, "shares_of_the_highest_filled_state_percent": {"Se 4p": 98, "the rest": 2}, "shares_of_the_lowest_empty_state_percent": {"Se 4p": 84, "N 2p": 2, "the rest": 15}}, "ground_state": {"method": "r²SCAN+rVV10", "program": "our DFT code", "energy_above_hull_meV_per_atom": 62, "magnetic_order": "none"}, "notes_on_the_results": {"notes": ["The remaining notes are on the crystal's structure and ground state.", "The crystal's relaxation moved far from the starting structure."]}, "run_times": {"this_property": ["Our DFT code, r²SCAN+rVV10 single point with density of states (6 atoms, 120 k-points, 1,287-point k-mesh for the density of states): 49 s on 16 vCPUs (AMD EPYC)."]}}